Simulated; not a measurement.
{"formula": "Cr6C2N", "space_group": "P-31m", "property": "magnetic moments under pressure", "method": {"name": "r²SCAN, from cells of slightly less and more volume with the shape and atoms relaxed, at 0 K", "program": "dft", "known_error": "In our tests of r²SCAN on three strongly magnetic metals, the net moment's fall with pressure was within 12% of the measured one in two of them, but three times too small in YFe₂, and in 29 crystals whose d ln m/d ln V was 1 or more, another meta-GGA found no magnetic order in half, and typically differed by a factor of two in the rest."}, "notes": ["r²SCAN can give V, Cr or Mn moments that are too large, or that the real metal lacks, and may then make it far too soft. In one test, on ten metals in which a third or more of the atoms were of those elements and had at least 1 μB, three bulk moduli were 24 to 43% below the measured ones, and the rest within 18%.", "The remaining notes are on the crystal's structure and ground state.", "r²SCAN can give a metal moments that are too large, or that the real one lacks, and can choose the wrong order.", "r²SCAN puts the magnetic metals Cr, Fe and Co too low in energy beside many of their compounds, so this crystal's energy above the hull may be too high."], "caution": "The crystal's structure or ground state is in some doubt; see the notes after the results.", "structure": {"cell": {"a": 4.893, "c": 4.455}, "sites": [["Cr", "6k", 0.3358, 0, 0.2548], ["C", "2c", "1/3", "2/3", 0], ["N", "1b", 0, 0, 0.5]], "relaxed_in": "r²SCAN", "starting_structure": "a calculated one, made by putting other elements into a structure from the Materials Project or the Crystallography Open Database and relaxing it with the learned potential PET-OMat"}, "values": {"log_moment_slope_with_log_volume": 2.88, "hydrostatic_bulk_modulus_GPa": 161}, "ground_state": {"method": "r²SCAN", "program": "dft", "energy_above_hull_meV_per_atom": 76, "magnetic_order": "antiferromagnetic"}, "notes_on_the_results": {"notes": ["With 2% less and more volume (steps of 0.02 in ln V), and the shape and atoms relaxed, in the same magnetic order, the pressure changes by +3.38 and −3.05 GPa, which is a bulk modulus of 161 GPa. Each 1% of volume changes a by 0.33% and c by 0.33%.", "The integral of the spin density's size, which is 1.42 μB per atom, changes by −5.90% when squeezed and by +5.60% when stretched, so d ln m/d ln V is 2.88.", "The remaining notes are on the crystal's structure and ground state.", "In its magnetic order, a distortion strains the crystal by up to 1.1% and shifts atoms by up to 0.09 Å, which is averaged out in the structure that is given."]}, "run_times": {"this_property": ["r²SCAN relaxation in a fixed cell, 7 runs (18 atoms, 448 k-points, spin-polarised): from 35 s (2 steps) to 91 s (6 steps) on 16 vCPUs (AMD EPYC), summing to 7.5 min."]}}